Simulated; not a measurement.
{"formula": "YbPd2As2", "space_group": "I4/mmm", "property": "orbital make-up of the electronic states", "method": {"name": "r²SCAN, with Löwdin's projections of the states", "program": "our DFT code", "known_error": "In our tests on 61 crystals, our DFT code and VASP agreed within 0.05 eV on a centre and 1 point on a share nine times in ten, but another choice of orbitals often changes a share by 10 to 60% of itself, and typically moves a centre by 0.1 eV, or by 0.3 for an early metal's d and 0.7 for a metal's p."}, "notes": ["Our DFT code projects the states on free atoms' orbitals, made orthogonal by Löwdin's method, and our own script averages over energy, so counts and shares are approximate.", "A shell's centre is the mean energy of the middle 80% of its filled states, over all its element's atoms, and its marks are the means around their 10% and 90% points. Its count includes its share of the bonds, so a formally empty shell has one too.", "Energies are from the Fermi level, and states are counted down to −12 eV, or −17 for Yb 5d, As 4s and As 4p. A shell may have gaps between its marks, so its centre is a mean and needn't be a level. Weight in a distant band can pull a mark far out, and the centre too.", "Densities of states are of both spins, and are converged to about 5%, except beside narrow peaks and in dips. Those at the Fermi level are averaged over about 0.1 eV, so beside a steep edge they take in its tail.", "The rest of the states lies in shells that aren't named, such as most elements' outer s, or in no orbital, as between the atoms. Most metals' empty p shells aren't projected on, so their neighbours' counts and shares take in part of that weight.", "The d shell of Yb is wide enough to take in part of the neighbours' states, so its weight in the filled states and at the Fermi level can be too high.", "These states are calculated without spin–orbit coupling, which would split Yb 4f.", "The remaining notes are on the crystal's structure and ground state.", "r²SCAN binds trivalent Yb too weakly, by about 0.6 eV for each Yb atom beyond its usual error, and divalent YbCl₂ by 0.4, in our tests against measurement. It also puts Yb's filled 4f levels too high, which narrows the gap of a compound of divalent Yb or closes it."], "caution": "The crystal's structure or ground state is in some doubt; see the notes after the results.", "structure": {"cell": {"a": 4.249, "c": 10.298}, "sites": [["Yb", "2a", 0, 0, 0], ["Pd", "4d", 0, 0.5, 0.25], ["As", "4e", 0, 0, 0.3819]], "relaxed_in": "r²SCAN", "starting_structure": "a calculated one from the Open Quantum Materials Database"}, "values": {"filled_shells": {"Yb 5d": {"electrons_per_atom": 1.7, "centre_eV": null, "lower_mark_eV": null, "upper_mark_eV": -0.6}, "Yb 4f": {"electrons_per_atom": 13.8, "centre_eV": -0.35, "lower_mark_eV": -0.5, "upper_mark_eV": -0.3}, "Pd 4d": {"electrons_per_atom": 9.3, "centre_eV": -3.47, "lower_mark_eV": -5.4, "upper_mark_eV": -1.4}, "As 4s": {"electrons_per_atom": 1.5, "centre_eV": -12.03, "lower_mark_eV": -13.6, "upper_mark_eV": -5.8}, "As 4p": {"electrons_per_atom": 3.5, "centre_eV": -4.43, "lower_mark_eV": -6.8, "upper_mark_eV": -0.9}}, "states_at_the_fermi_level_per_eV_per_atom": 0.48, "mean_states_per_eV_per_atom_in_ranges_from_the_fermi_level": {"−1.5 to 0 eV": 2.38, "−0.3 to 0 eV": 1.85, "0 to 0.3 eV": 0.41, "0 to 1.5 eV": 0.32}, "shares_at_the_fermi_level_percent": {"Yb 4f": 34, "As 4p": 24, "Pd 4d": 23, "Yb 5d": 11, "As 4s": 4, "the rest": 4}, "states_at_the_fermi_level_per_eV_per_atom_of_its_element": {"Yb 5d": 0.27, "Yb 4f": 0.82, "Pd 4d": 0.27, "As 4s": 0.043, "As 4p": 0.29}}, "ground_state": {"method": "r²SCAN", "program": "our DFT code", "energy_above_hull_meV_per_atom": 33, "magnetic_order": "none"}, "notes_on_the_results": {"notes": ["Part of Yb 5d lies far down, among the s bands, which pull its lower mark down to −12.6 eV, and can pull its centre too, which comes out at −4.52 eV, so neither is given as a value.", "Within 1.5 eV of the Fermi level the density of states, per eV and atom and averaged over about 0.1 eV, is highest (12.63) at −0.35 eV. It stays above half of that from −0.42 to −0.23 eV. Within 1.5 eV of the Fermi level it is lowest (0.22) at +0.75 eV.", "The remaining notes are on the crystal's structure and ground state.", "Spin–orbit coupling takes the ground state's density of states at the Fermi level from 0.48 to 0.73 per eV per atom. So large a change may come from a sharp peak, and is then unreliable."]}, "run_times": {"this_property": ["Our DFT code, r²SCAN single point with density of states (5 atoms, 9×9×9 k-mesh, 17×17×17 k-mesh for the density of states): 53 s on 4 vCPUs (Intel Xeon)."]}}